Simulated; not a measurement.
{"guest": "Rh", "face": "hexagonal MoSi₂(10-11)", "about": "Rh in place of Mo, from the face inwards. That bears on whether it gathers at the face of a growing film of MoSi2, or is buried in it. The face was cut from the crystal with a = 4.61, c = 6.60 Å, with Si outermost.", "method": "Plane-wave PAW DFT in VASP 6.6.1, with its usual datasets at 450 eV. rev-vdW-DF2 made the structures, from the proposals of the learned potential PET-MAD. RPBE, BEEF-vdW and r²SCAN+rVV10 are single points on those, with all lengths scaled to each one's own lattice. The face is an ideal one, in a small cell with no other defect, and energies are electronic unless they say otherwise. The slab is Mo18Si40, 10.2 Å thick with its lowest 18 atoms held, in a cell of 0.71 nm² by 23.8 Å. Its k-mesh is 3×3 for structures and 4×4 shifted for energies, which are extrapolated from a Gaussian smearing of 0.2 eV, and have a dipole correction. The slab's runs have no spin, and each state was tested for a magnet from one start in rev-vdW-DF2. Against rev-vdW-DF2's, lengths are +0.5% in RPBE, +0.0% in BEEF-vdW, -0.5% in r²SCAN+rVV10. The guest is counted from solid Rh, and the atom that it replaces from solid Mo, which needn't be in equilibrium with this compound.", "search": "One Mo atom was replaced in each of 4 of its planes. At each site, PET-MAD relaxed 32 starts up to 1.5 Å off the site, and DFT the lowest one or two that stayed within 2.4 Å of it and left the other atoms on theirs. Any structure in which whole planes of the film had slid was set aside, even if lower, since these values are for the unfaulted film. The guest may be lower between the atoms, on top of the face, or where a neighbour has filled the site, none of which is sought here, and nor is any barrier.", "known_errors": ["Our check against measurements, mostly quoted ones, had only lone atoms in pure metals, with no halogen and only two on a lattice site. It added the interstitials' zero-point energies. For the deepest H's energy against the enthalpy of solution in the bulk, in 14 cases (H), rev-vdW-DF2 was off by a mean 0.11 eV (24% of their mean size), and by 21% in the changes between them, which met our mark. The first figure is 42% in RPBE, 52% in BEEF-vdW and 23% in r²SCAN+rVV10. For the face's state against the deepest, beside the enthalpy of segregation, in 15 cases (C, S, Si and H), rev-vdW-DF2 was off by a mean 0.29 eV (23% of their mean size), and by 56% in the changes between them, which missed our mark. The first figure is 25% in RPBE, 25% in BEEF-vdW and 30% in r²SCAN+rVV10. Those on a lattice site were off by 0.70 eV (50%) and 0.75 eV (79%), against measurements that we had marked beforehand as weak.", "In random samples, the differences between a case's states and tops moved by a mean 0.01 eV (1% of their mean size) and at most 0.10 eV, in 174 cases, with two more k-points each way in rev-vdW-DF2. Lone atoms' formation energies then moved by a mean 0.01 eV (1% of their mean size) and at most 0.14 eV, in 171 cases. The Bader charges' grid wasn't tested.", "Our DFT code, a second code with its own datasets, differed on the energies between states and tops by a mean 0.02 eV (1% of their mean size) and at most 0.14 eV, in 122 cases, and in r²SCAN+rVV10 by a mean 0.02 eV (1% of their mean size) and at most 0.15 eV, in 122 cases. It didn't repeat the formation energies.", "On lattice sites, a larger slab moved those differences in rev-vdW-DF2 by a mean 0.11 eV (13% of their mean size) and at most 0.53 eV, in 18 cases, and the formation energies by a mean 0.09 eV (5% of their mean size) and at most 0.59 eV, in 20 cases.", "Between the atoms, a larger slab moved those differences in rev-vdW-DF2 by a mean 0.08 eV (4% of their mean size) and at most 0.37 eV, in 9 cases, and the formation energies by a mean 0.05 eV (4% of their mean size) and at most 0.20 eV, in 9 cases.", "With three times the starts, on the same potential, 1 of 119 states and 1 of 15 tops were new or over 0.05 eV lower."], "sites": [{"site_under_the_outermost_atoms_Å": 1.2, "the_guest_lies": "in the site", "formation_energy_eV": {"rev-vdW-DF2": -0.36, "RPBE": -0.37, "BEEF-vdW": -0.35, "r²SCAN+rVV10": -0.37, "range": "0.02 eV, 6% of their mean size", "signs": "agree"}, "energy_over_that_at_4.6_Å_eV": {"rev-vdW-DF2": -0.72, "RPBE": -0.7, "BEEF-vdW": -0.74, "r²SCAN+rVV10": -0.76, "range": "0.06 eV, 8% of their mean size", "signs": "agree"}, "in_rev-vdW-DF2": {"move_off_the_site_Å": 0.15, "height_over_the_clean_face's_outermost_atoms_Å": -1.34, "nearest_neighbours_Å": {"Si": [2.43, 2.54, 2.54, 2.56, 2.57, 2.63, 2.66, 2.89]}, "bader_charge_e": -0.84, "largest_move_of_a_film_atom_Å": 0.12, "it_and_its_neighbours_Å": "Rh 0.00 0.00 -1.34; Si -1.13 -0.37 -3.45; Si -2.41 -0.71 -1.00; Si 1.42 0.42 -3.41; Si 1.78 1.67 -0.55; Si 0.03 2.40 -2.25; Si 1.35 -2.06 -2.25; Si -1.30 1.90 0.00; Si 0.01 -2.56 0.00"}}, {"site_under_the_outermost_atoms_Å": 1.7, "the_guest_lies": "in the site", "formation_energy_eV": {"rev-vdW-DF2": -0.14, "RPBE": -0.14, "BEEF-vdW": -0.08, "r²SCAN+rVV10": -0.11, "range": "0.06 eV, 51% of their mean size", "signs": "agree"}, "energy_over_that_at_4.6_Å_eV": {"rev-vdW-DF2": -0.5, "RPBE": -0.47, "BEEF-vdW": -0.48, "r²SCAN+rVV10": -0.5, "range": "0.03 eV, 6% of their mean size", "signs": "agree"}, "in_rev-vdW-DF2": {"move_off_the_site_Å": 0.26, "height_over_the_clean_face's_outermost_atoms_Å": -1.92, "nearest_neighbours_Å": {"Si": [2.44, 2.51, 2.54, 2.54, 2.56, 2.66, 2.66, 2.85]}, "bader_charge_e": -0.82, "largest_move_of_a_film_atom_Å": 0.22, "it_and_its_neighbours_Å": "Rh 0.00 0.00 -1.92; Si -1.84 0.65 -3.39; Si 1.30 -2.01 -2.70; Si -1.78 -1.79 -2.18; Si 0.02 2.39 -2.78; Si 1.37 0.35 -4.05; Si 1.20 1.41 -0.02; Si -1.26 1.90 -0.54; Si 2.57 -0.46 -0.78"}}, {"site_under_the_outermost_atoms_Å": 2.4, "the_guest_lies": "in the site", "formation_energy_eV": {"rev-vdW-DF2": -0.25, "RPBE": -0.27, "BEEF-vdW": -0.2, "r²SCAN+rVV10": -0.28, "range": "0.08 eV, 32% of their mean size", "signs": "agree"}, "energy_over_that_at_4.6_Å_eV": {"rev-vdW-DF2": -0.61, "RPBE": -0.6, "BEEF-vdW": -0.6, "r²SCAN+rVV10": -0.67, "range": "0.07 eV, 11% of their mean size", "signs": "agree"}, "in_rev-vdW-DF2": {"move_off_the_site_Å": 0.15, "height_over_the_clean_face's_outermost_atoms_Å": -2.47, "nearest_neighbours_Å": {"Si": [2.48, 2.52, 2.56, 2.57, 2.57, 2.63, 2.64, 2.64, 2.95], "Mo": [3.02]}, "bader_charge_e": -0.81, "largest_move_of_a_film_atom_Å": 0.35, "it_and_its_neighbours_Å": "Rh 0.00 0.00 -2.47; Si -1.21 -1.54 -3.99; Si 1.30 0.40 -4.59; Si 1.28 -2.00 -3.42; Si -2.50 0.53 -2.76; Si 2.44 0.76 -2.22; Si -0.07 2.46 -3.41; Si 1.08 0.32 -0.08; Si -1.26 -0.18 -0.16; Si -0.02 -2.51 -0.92; Mo -1.19 0.88 -5.11"}}, {"site_under_the_outermost_atoms_Å": 4.6, "the_guest_lies": "in the site", "formation_energy_eV": {"rev-vdW-DF2": 0.36, "RPBE": 0.33, "BEEF-vdW": 0.39, "r²SCAN+rVV10": 0.39, "range": "0.06 eV, 16% of their mean size", "signs": "agree"}, "in_rev-vdW-DF2": {"move_off_the_site_Å": 0.1, "height_over_the_clean_face's_outermost_atoms_Å": -4.65, "nearest_neighbours_Å": {"Si": [2.54, 2.55, 2.59, 2.63, 2.66, 2.66, 2.67, 2.69, 2.86, 2.95], "Mo": [3.1]}, "bader_charge_e": -0.71, "largest_move_of_a_film_atom_Å": 0.13, "it_and_its_neighbours_Å": "Rh 0.00 0.00 -4.65; Si -1.18 -0.30 -6.88; Si 1.75 1.73 -3.98; Si -2.49 -0.71 -4.56; Si 1.31 0.44 -6.89; Si -0.03 2.43 -5.72; Si 1.33 -2.04 -5.72; Si 1.78 -0.59 -2.75; Si -0.09 -2.37 -3.37; Si -1.42 2.11 -3.33; Si -1.42 -0.36 -2.09; Mo 3.05 -0.24 -5.14"}}], "run_times": ["rev-vdW-DF2 single points on a crystal at several volumes in VASP, 3 runs (1 to 9 atoms): 353 to 502 s each on 16 vCPUs (AMD EPYC, Intel Xeon).", "RPBE single points on a crystal at several volumes in VASP, 3 runs (1 to 9 atoms): 25 to 166 s each on 16 vCPUs (AMD EPYC, Intel Xeon).", "BEEF-vdW single points on a crystal at several volumes in VASP, 3 runs (1 to 9 atoms): 242 to 733 s each on 16 vCPUs (AMD EPYC, Intel Xeon).", "r²SCAN+rVV10 single points on a crystal at several volumes in VASP, 3 runs (1 to 9 atoms): 82 to 584 s each on 16 vCPUs (AMD EPYC).", "a search with the learned potential PET-MAD, 5 runs (58 atoms): 36 to 56 s each on 16 vCPUs (AMD EPYC, Intel Xeon).", "rev-vdW-DF2 relaxation of a slab in VASP, with the learned potential PET-MAD choosing the steps, 7 runs (58 atoms): 481 to 917 s each on 16 vCPUs (AMD EPYC, Intel Xeon).", "rev-vdW-DF2 single point on a slab in VASP, with Bader's charges by critic2, 5 runs (58 atoms): 336 to 600 s each on 16 vCPUs (AMD EPYC).", "RPBE, BEEF-vdW and r²SCAN+rVV10 single points on a slab in VASP, 5 runs (58 atoms): 1,533 to 2,439 s each on 16 vCPUs (AMD EPYC, Intel Xeon).", "rev-vdW-DF2 test for spin in VASP, 5 runs (58 atoms): 810 to 1,190 s each on 16 vCPUs (AMD EPYC, Intel Xeon)."]}